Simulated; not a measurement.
{"formula": "NaTlIn2Br8", "space_group": "R32", "property": "relaxed structure and formation energy", "method": {"name": "r²SCAN+rVV10", "program": "our DFT code"}, "notes": ["A learned potential took the relaxation's first steps, and DFT finished it. No distortion of lower symmetry was looked for, except any that an order of spins or orbitals brings, so the crystal may be unstable against one.", "The values with spin–orbit coupling rest on a further run, with no atom moved. All the others leave it out. In our tests on six compounds, our DFT code and VASP differed by 0.01 eV per atom on average in the coupling's effect on the formation energy.", "The hull is built from a list of measured and predicted phases of these elements, in the same method. Most of those were relaxed by a learned potential and then loosely by DFT, which in a few left the potential's cell as it was.", "Without spin–orbit coupling, which lowers free atoms of Tl, Pb, Bi and Po, the cohesive energy is too high.", "A label such as Br1 counts that element's sites, in the structure's order.", "The formation energy is relative to bcc Na, hcp Tl, fcc In and solid Br₂.", "Our list of phases has no other structure of this formula, so none was compared.", "Without spin–orbit coupling, the gap in r²SCAN+rVV10 of a halide of Tl or Pb is typically about 10% too narrow.", "With spin–orbit coupling a gap in r²SCAN+rVV10 is usually too narrow, so it needn't be nearer the real one than the gap without."], "values": {"formation_energy_eV_per_atom": -1.074, "energy_above_hull_meV_per_atom": 62, "cohesive_energy_eV_per_atom": 2.79, "band_gap_eV": 3.37, "gap_is_direct": false, "least_direct_gap_eV": 3.41, "density_g_per_cm3": 4.5, "volume_Å3_per_atom": 33.72, "magnetic_order": "none", "formation_energy_with_spin_orbit_eV_per_atom": -1.055, "band_gap_with_spin_orbit_eV": 3.25, "least_direct_gap_with_spin_orbit_eV": 3.28, "dimensions_of_bonding": 3, "is_polar": false, "nearest_neighbours_Å": {"In–Br": 2.51, "Na–Br": 3.01, "Tl–Br": 3.77}, "neighbours": {"Na": "6 Br at 3.01 Å [NaBr₆ trigonal prism]", "Tl": "12 Br (6 at 3.77 and 6 at 3.92 Å) [TlBr₁₂ anticuboctahedron]", "In": "4 Br (1 at 2.51 and 3 at 2.52 Å) [InBr₄ tetrahedron]", "Br1": "1 In at 2.51 Å and 3 Tl at 3.92 Å", "Br2": "1 In at 2.52 Å, 1 Na at 3.01 Å and 1 Tl at 3.77 Å"}, "lowest_mixture_of_other_formulas": [{"formula": "InBr3", "space_group": "C2/m", "share_of_atoms": 0.556, "formation_energy_eV_per_atom": -1.007, "structure_is_from": "the Materials Project"}, {"formula": "Tl3InBr6", "space_group": "P4_2/m", "share_of_atoms": 0.278, "formation_energy_eV_per_atom": -0.996, "structure_is_by_analogy": true}, {"formula": "NaBr", "space_group": "Fm-3m", "share_of_atoms": 0.167, "formation_energy_eV_per_atom": -1.8, "structure_is_from": "the Materials Project"}], "energy_above_that_mixture_meV_per_atom": 62}, "structure": {"cell": {"a": 6.791, "c": 30.39}, "sites": [["Na", "3a", 0, 0, 0], ["Tl", "3b", 0, 0, 0.5], ["In", "6c", 0, 0, 0.2451], ["Br", "6c", 0, 0, 0.1625], ["Br", "18f", 0.0101, 0.3132, 0.6031]], "relaxed_in": "r²SCAN+rVV10", "before_relaxation": {"source": "a calculated one from the Alexandria database", "space_group": "R32", "cell": {"a": 7.018, "c": 31.461}, "sites": [["Na", "3a", 0, 0, 0], ["Tl", "3b", 0, 0, 0.5], ["In", "6c", 0, 0, 0.246], ["Br", "6c", 0, 0, 0.1653], ["Br", "18f", 0.0038, 0.3148, 0.6033]]}}, "notes_on_the_results": {"notes": ["Through its 6 Br, Na shares corners with 6 Tl and 6 In. Through its 12 Br, Tl shares edges with 6 Tl and 6 In, and corners with 6 Na. Through its 4 Br, In shares edges with 3 Tl, and corners with 3 Na.", "No moments survive from a start with parallel spins.", "The band gap is indirect, from a point near k = (0, 0, 0.75) to Γ. At their nearest, the two edges' k-points lie 0.16 Å⁻¹ apart. The least direct gap lies at a point near k = (0, 0, 0.3). Here k is in the reciprocal axes of the conventional cell."], "on_the_method": {"known_error": "On compounds with a large volume per atom in our tests, it missed measured formation enthalpies by 0.06 eV per atom and volumes by 1.7% on average. Its competing phases and elements may have used any of our builds. Put on one zero, their energies agreed within 0.13 meV per atom in nine of ten, but about one magnetic run in fifty ended in another state."}}, "run_times": {"relaxation_and_ground_state": ["The learned potential PET-MAD, first guess at the structure, which DFT may not use (12 atoms): 10 s on 4 vCPUs (Intel Xeon).", "Our DFT code, r²SCAN+rVV10 single point, 2 runs (12 atoms, 25 k-points): 12 s and 25 s (spin-polarised) on 4 vCPUs (Intel Xeon).", "Our DFT code, r²SCAN+rVV10 relaxation (12 atoms, 25 k-points, 6 steps): 26 s on 4 vCPUs (Intel Xeon).", "Our DFT code, r²SCAN+rVV10 relaxation (12 atoms, 108 k-points, 2 steps): 8 s on 16 vCPUs (Intel Xeon).", "Our DFT code, r²SCAN+rVV10 single point with band energies (12 atoms, 25 k-points, bands at 40 k-points): 11 s on 16 vCPUs (Intel Xeon).", "Our DFT code, r²SCAN+rVV10 single point with band energies, 2 runs (12 atoms, 25 k-points): 15 s (bands at 7 k-points) and 17 s (bands at 11 k-points) on 4 vCPUs (Intel Xeon).", "Our DFT code, r²SCAN+rVV10+SOC single point with band energies, 2 runs (12 atoms, 25 k-points): 19 s (bands at 12 k-points) and 27 s (with a search for the band edges over many further k-points) on 16 vCPUs (Intel Xeon).", "Together these used 24 vCPU-minutes."]}}